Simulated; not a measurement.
{"formula": "PbSnS3", "space_group": "Pnma", "property": "vacancy", "of": {"defect": "Pb vacancy", "charge": 0}, "method": {"name": "r²SCAN+rVV10 supercell, relaxed in a fixed cell", "program": "dft", "known_error": "In 25 pure metals the vacancy's energy was 0.3 eV from the measured one on average and up to 1.1 eV off, and five vacancies other than O's in compounds with a gap were 0.2 to 1.1 eV too low; no alloy or metallic compound was checked, and of magnetic compounds only two oxides, whose O vacancies were 0.3 and 0.9 eV too high."}, "notes": ["It is in a supercell of 80 atoms that repeats every 11.6 Å.", "In the compound the chemical potential of Pb is at most its element's, and wherever it is lower, the vacancy costs less by as much.", "Only the neutral defect was calculated, though in a crystal with a gap a charged one may cost less.", "The values leave out spin–orbit coupling."], "caution": "Some of these results are doubtful; see the notes after them.", "structure": {"cell": {"a": 8.783, "b": 3.811, "c": 14.06}, "sites": [["Pb", "4c", -0.0054, 0.25, 0.1729], ["Sn", "4c", 0.1683, 0.25, 0.552], ["S", "4c", 0.0181, 0.25, 0.3947], ["S", "4c", 0.1598, 0.25, 0.9928], ["S", "4c", 0.2852, 0.25, 0.7132]], "relaxed_in": "r²SCAN+rVV10", "starting_structure": "a calculated one from the Materials Project"}, "values": {"formation_energy_with_its_atom_put_in_its_element_eV": 3.08, "element_as": "fcc Pb (space group Fm-3m)", "change_of_net_moment_muB": 0.0}, "ground_state": {"method": "r²SCAN+rVV10", "program": "dft", "energy_above_hull_meV_per_atom": 0, "magnetic_order": "none"}, "notes_on_the_results": {"notes": ["With no atom moved, it would take 3.81 eV in a run without spin, and perhaps far less with spin. In the unrelaxed cell, electrons or holes crowd the bands, for which our own rough estimate has taken 0.30 eV off. Without such corrections, relaxing gains 1.03 eV.", "Relaxing moves the nearest atoms: 6 S by between 0.60 Å inwards and 0.41 Å outwards. The only distance that shortens by 0.4 Å or more, to under 3.6 Å, is S–S, from 3.81 to 2.09 Å.", "The crystal's gap in r²SCAN+rVV10 is 1.20 eV, and the vacancy leaves no level deep in it, and no free electrons or holes.", "A learned potential (PET-OMat) gave DFT its first guess. It also pushed the atoms around this vacancy to look for other minima, and the lowest that it reached in that way led DFT to the form that counts. Such a search can miss a still lower one. Four further starting structures for DFT had a new bond between two of the vacancy's anions. Those gave no clearly lower form. Also relaxed: the same site from a starting structure with bonded anions, 0.12 eV higher (its largest move is S's 1.21 Å and its shortest new contact is S–S at 2.14 Å); the same site from its first guess, 0.43 eV higher (its largest move is Pb's 0.26 Å); the same site from a starting structure with bonded anions, 0.53 eV higher (its largest move is S's 1.66 Å and its shortest new contact is S–S at 2.05 Å); the same site from a starting structure with bonded anions, 0.59 eV higher.", "The remaining notes are on the crystal's structure and ground state.", "Learned potentials relaxed some other structures of this formula and put them higher, and DFT didn't calculate them, so one may still be lower.", "Spin–orbit coupling narrows the gap in r²SCAN+rVV10 little, if at all. In our tests on such compounds of Pb, Bi or Po, that gap was typically 20 to 30% narrower than HSE06's, which may itself be too wide."]}, "run_times": {"this_property": ["The learned potential PET-OMat, relaxations of a supercell with a vacancy (79 atoms, 1 defect position): 49 s on 16 vCPUs (AMD EPYC).", "r²SCAN+rVV10 relaxation in a fixed cell, 9 runs (4 k-points): from 29 s (79 atoms, 5 steps) to 1.7 min (79 atoms, spin-polarised, 6 steps) on 16 vCPUs, summing to 8.1 min.", "r²SCAN+rVV10 single point, 15 runs (79 atoms): from 14 s (4 k-points) to 51 s (4 k-points, spin-polarised) on 16 vCPUs (AMD EPYC), summing to 9.5 min.", "r²SCAN+rVV10 single point (20 atoms, 32 k-points): 18 s on 4 vCPUs (AMD EPYC).", "Together these used 4.9 vCPU-hours.", "Its runs, timed or not, include those on the perfect crystal, but not any shared ones behind its element's energy."]}}